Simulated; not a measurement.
{"formula": "AgRhF4", "space_group": "P2_1/c", "property": "dielectric response", "method": {"name": "r²SCAN perturbation theory, at 0 K", "program": "dft", "known_error": "In our tests against measurements, in r²SCAN, electronic permittivities under 5, in transition metals' compounds, were typically 10% off (4 crystals), and static ones under 20 were 4% off (85, mostly measured at room temperature)."}, "notes": ["In our tests on crystals that have gaps under 1.5 eV and no Pb or Bi, the electronic permittivity was up to 40% off.", "The indices and the reflectance, at normal incidence, hold well below the gap and above the vibrations, and the polarisability is by Clausius and Mossotti's relation. A single permittivity is a mean over directions, and the single index and the reflectance follow from the mean electronic permittivity. The principal indices are listed lowest first, and the birefringence is their spread.", "Tensors have x along a and y in the plane of a and b, and a Born tensor is that of the atom at its site's listed position, with a row for each direction of the field. An element's sites are numbered in the structure's order.", "The listed frequencies are harmonic, at Γ and transverse, with each degenerate set given once. Stability away from Γ wasn't calculated.", "The remaining notes are on the crystal's structure and ground state.", "r²SCAN puts Cu's and Ag's filled d levels too high, so such a compound's gap is typically 1 to 2 eV too narrow, and can close."], "caution": "Some of these results are doubtful; see the notes after them.", "structure": {"cell": {"a": 6.086, "b": 4.974, "c": 5.222, "beta": 95.63}, "sites": [["Ag", "2a", 0, 0, 0], ["Rh", "2d", 0.5, 0, 0.5], ["F", "4e", 0.1963, 0.1244, 0.4009], ["F", "4e", 0.3928, 0.6674, 0.3118]], "relaxed_in": "r²SCAN", "starting_structure": "a guess, made by putting other elements into another crystal's structure, and relaxing or resizing it with learned potentials"}, "values": {"static_permittivity": 9.93, "electronic_permittivity": 4.5, "ionic_permittivity": 5.43, "refractive_index": 2.12, "principal_refractive_indices": [2.062, 2.141, 2.158], "birefringence": 0.096, "reflectance_below_the_gap": 0.129, "electronic_polarisability_Å3_per_formula_unit": 10.1, "static_permittivity_tensor": [[12.0, 0, -0.45], [0, 10.1, 0], [-0.45, 0, 7.64]], "electronic_permittivity_tensor": [[4.33, 0, 0.16], [0, 4.59, 0], [0.16, 0, 4.58]], "born_charges_e": [{"site": "Ag", "mean": 1.39, "tensor": [[1.52, 0.22, 0.2], [0.28, 1.28, 0.07], [0.13, -0.04, 1.36]]}, {"site": "Rh", "mean": 2.72, "tensor": [[2.89, 0.05, 0.31], [0.38, 2.61, -0.45], [0.39, 0.18, 2.65]]}, {"site": "F1", "mean": -1.09, "tensor": [[-1.75, 0.31, -0.42], [0.53, -0.75, 0.11], [-0.41, 0.03, -0.76]]}, {"site": "F2", "mean": -0.96, "tensor": [[-0.45, 0.07, 0.16], [0.05, -1.19, -0.83], [0.15, -0.84, -1.24]]}], "infrared_active_frequencies_cm-1": [26, 37, 72, 73, 113, 146, 153, 199, 223, 226, 236, 250, 266, 300, 329, 432, 445, 511, 524, 527, 539], "permittivity_that_each_adds": [1.37, 1.99, 0.6, 0.0, 0.09, 0.19, 0.02, 0.02, 0.03, 0.06, 0.01, 0.06, 0.04, 0.1, 0.02, 0.0, 0.01, 0.02, 0.25, 0.32, 0.23], "other_optical_frequencies_cm-1": [108, 143, 157, 184, 210, 272, 318, 347, 494, 515, 533, 541], "highest_polar_longitudinal_frequency_cm-1": 591}, "ground_state": {"method": "r²SCAN", "program": "dft", "energy_above_hull_meV_per_atom": 4, "magnetic_order": "none"}, "notes_on_the_results": {"notes": ["The least direct gap is only 0.91 eV in r²SCAN, whose gaps are usually too narrow, so the electronic permittivity and the figures that grow with it may be too large. In our tests r²SCAN's ε∞ was 7% above measurement in GaAs, but 29% in Cu₂O, whose band edge has d states.", "Of the 5.43 that the ions add to the mean permittivity, 1.99 comes from the vibration at 37 cm⁻¹ (kinetic energy 83% Ag), 1.37 from that at 26 cm⁻¹ (88% Ag) and 0.60 from that at 72 cm⁻¹ (61% Ag, 21% Rh and 18% F). The polar vibrations' mean frequency, weighted by what each adds and taken over inverse squares, is 39 cm⁻¹.", "The lowest optical vibration's kinetic energy is 88% Ag, and the highest one's 100% F.", "The structure's symmetry forbids piezoelectricity."]}, "run_times": {"this_property": ["r²SCAN DFPT Γ-point phonons, permittivity and Born charges with their ground state (12 atoms, 150 k-points, further k-points of its own for the field's response): 1.8 min on 16 vCPUs (Intel Xeon).", "r²SCAN DFPT Γ-point phonons with their ground state (12 atoms, 560 k-points): 2.2 min on 16 vCPUs (Intel Xeon).", "Together these used 65 vCPU-minutes."]}}